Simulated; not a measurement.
{"formula": "CaGe2O5", "space_group": "P-1", "property": "a calculation that gave no result", "of": {"calculation": "a search for hops corrected by DFT", "settings": {"ion": "Ca", "by": "interstitial", "directions": 1}}, "method": {"name": "a search for hops corrected by DFT, for the crystal as relaxed in r²SCAN", "program": "UPET 0.3.1, and the DFT code"}, "notes": ["The remaining notes are on the crystal's structure and ground state.", "The gap in r²SCAN is typically 20 to 30% too narrow, by our tests."], "caution": "Some of these results are doubtful; see the notes after them.", "structure": {"cell": {"a": 5.424, "b": 5.536, "c": 6.882, "alpha": 105.19, "beta": 101.96, "gamma": 106.73}, "sites": [["Ca", "2i", 0.3387, 0.6807, 0.2308], ["Ge", "1a", 0, 0, 0], ["Ge", "1b", 0, 0, 0.5], ["Ge", "2i", 0.3113, 0.6807, 0.7421], ["O", "2i", 0.068, 0.9299, 0.2459], ["O", "2i", 0.0787, 0.6851, 0.8849], ["O", "2i", 0.2597, 0.3571, 0.5812], ["O", "2i", 0.3, 0.8867, 0.589], ["O", "2i", 0.3777, 0.2346, 0.0656]], "relaxed_in": "r²SCAN", "starting_structure": "a measured one from the Crystallography Open Database"}, "ground_state": {"method": "r²SCAN", "program": "dft", "energy_above_hull_meV_per_atom": 0, "magnetic_order": "none"}, "notes_on_the_results": {"notes": ["No barrier is given for interstitial Ca, since one candidate hop's saddle wasn't reached or wasn't sought, and the learned potential's rough energy halfway along it leaves open that this hop gives a lower path. The search ran in the learned potential PET-OMat, in a supercell of 64 atoms that repeats every 7.8 Å, with the crystal's lattice held. The interstitial is made by adding Ca²⁺, against a uniform background charge. As the potential relaxes it in this supercell, without DFT, the interstitial can rest in several forms. Form A is at (0.30, 0.41, 0.38), with 6 O at 2.09 to 2.44 Å and 5 Ge at 2.73 to 3.16 Å. Form B, which is 0.84 eV higher, is at (0.71, 0.57, 0.04), with 6 O at 2.12 to 2.36 Å and 2 Ge at 2.56 to 2.83 Å. In r²SCAN, form A is the lowest, and form B is 0.91 eV higher. Energies are counted from the interstitial's lowest form, and the potential's values, in the same supercell, are in brackets. Those, and the lengths of the hops, come from structures that the potential relaxed and DFT didn't. The interstitial's hops calculated in r²SCAN are one from form A to form B, in which 2 atoms move together, by 2.74 and 2.00 Å, with its saddle at 0.92 eV (0.83); one from form A to form A, of 2.18 Å, at 1.14 eV (0.97); one from form B to form B, of 2.06 Å, at 1.40 eV (1.28); one from form A to form B, in which 2 atoms move together, by 3.22 and 1.92 Å, at 1.40 eV (1.28). The potential's own energies, on structures that it relaxed and DFT didn't, give 1.28 eV in this supercell. Taken as they stand, DFT's give a path along c at 1.40 eV. That figure fails a check, so it may be far off, and doesn't count as a value. Within one search, any second potential only recalculates the energies, with no atom moved, and its figures aren't given here.", "In hindsight, the atoms don't move in step in the hop whose moves are 3.22 and 1.92 Å, though they're said to move together. At the top of its path, at least one of them has under a third of the fastest one's pace, for the length of its move."]}, "run_times": {"this_calculation": ["The learned potential PET-MAD, relaxations and nudged elastic bands for an interstitial's hops (65 atoms, at least 20 paths, minima and saddles relaxed again with 321 atoms): 1.9 h on 16 vCPUs (Intel Xeon).", "The learned potential PET-OMat, relaxations and nudged elastic bands for an interstitial's hops (65 atoms, at least 27 paths, minima and saddles relaxed again with 321 atoms): 1.9 h on 16 vCPUs (AMD EPYC).", "The learned potential PET-OMat, finite-difference Hessian to precondition DFT's steps, 6 runs (65 atoms): 45 to 53 s each on 4 vCPUs (AMD EPYC), summing to 5.0 min.", "r²SCAN single point, 19 runs (65 atoms, 1 k-point, charged cell): 11 to 17 s each on 4 vCPUs (AMD EPYC), summing to 4.6 min.", "Together these used 60 vCPU-hours."]}}